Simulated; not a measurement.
{"what": "The passage of one Ru atom through monolayer 1H-WS₂ with two neighbouring S vacancies in the upper face.", "series": ["Metals through monolayer 1H-WS₂ with two neighbouring S vacancies in the upper face (the metal changes)", "Ru through openings in monolayer 1H-WS₂ (the opening changes)"], "method": "Plane-wave PAW DFT in our DFT code, with a smooth cutoff about 450 eV, Gaussian smearing of 0.01 eV, a dipole correction and a search for lower electronic states at each minimum and top. Structures, and every value that names no other method, are from r²SCAN+rVV10 on Γ alone, at its own lattice constant. The values of HSE06+rVV10, rev-vdW-DF2, RPBE are single points at those structures, and not their own minima or saddles. HSE06's rVV10 has our DFT code's own fitted damping. RPBE has no dispersion. Each value under energies includes the change that r²SCAN+rVV10 gave on a Γ-centred 3×3 k-mesh. The periodic cell is neutral, with one guest, and the sheet free-standing, with no substrate, metal film or field. Energies are static, with no zero-point or thermal terms, and with collinear spin and no spin–orbit coupling.", "search": "The learned potential PET-MAD-S 1.6 proposed the structures: it dropped the atom on up to ten spots of each face (or of one, where they're alike) and put it at 16 random places in the sheet, all within 2.3 Å of the defect's middle, and relaxed 14 ways through, of which 3 had their minima relaxed in DFT. The minima and tops given here were then relaxed in r²SCAN+rVV10, with every atom free and the cell fixed, the tops by a climbing elastic band. The atom was also dropped into the widest channel in r²SCAN+rVV10 itself. The path is the lowest over all those hops, which may be joined through copies by symmetry. Hops that looked far lower than the highest weren't climbed. No path was tried on which the atom stays behind in place of one of the sheet's, so a lower route may exist.", "lab_check": "The barriers are unchecked, as we found no measured one for a metal's passage through a known opening. Against related measurements, mostly on supported sheets or bulk crystals, r²SCAN+rVV10 missed two of our marks. Taking a top under the free atom's energy plus 0.3 eV as passable, it gave 4 of 5 reported outcomes (3 of them inferred with DFT's help), but not the only one that was blocked, Au at bilayer silica. For K on graphene it gave a binding 46% (0.46 eV) stronger, and a height just over 7% lower, than those on graphite, against marks of 25% and 7%. It met our marks on 6 bond lengths in graphene's holes (1.2% off on average; 4 are EXAFS fits of N-doped carbon powders) and on adatoms' sites and magnetism (5 of 6 right, but not Co's site).", "known_errors": "The search can miss a lower path or minimum. A second one, with other random starts and twice the effort, moved 5 of 58 random cases' barriers by over 0.1 eV: one down by 0.4 eV (53%), and four up by 8 to 14%. Another learned potential led DFT to a barrier over 0.1 eV lower in 2 of 27 (by 4 to 5%), and to such a deeper minimum in 1 of 28 (by 7% of its binding). Cells about twice as large moved 10 barriers by 0.05 eV on average (1.5% of their mean, but 45% of the smallest), and their binding energies by up to 7%, though the cases that depend most on the k-mesh weren't among them. In 4 cases VASP, on the same structures, differed by up to 0.02 eV in the barrier (at most 8%) and up to 0.13 eV in the binding energy (29% of that one).", "definitions": "A minimum counts if the guest has pulled none of the sheet's atoms from its place and lies within 3.1 Å of the defect's axis, or else only where no other was found. A landing is the lowest such one that an atom dropped from that side relaxed into, which can lie within the sheet, or at which the proposed paths stopped at over 2.1 Å from the middle on that side, if the way from there has the same top. A barrier is the path's top over that landing, so it leaves out the energy to get away again afterwards. The binding energy is the free atom's and the empty sheet's, less that of the deepest minimum that counts, which needn't lie on the path. A height is over the sheet's middle plane, as that lies about the atom. The solid metal is hcp Ru.", "empty_sheet": {"cell": "W27S52", "unstrained_lattice_constant_A": 3.17, "faces_are_alike": false, "widest_straight_channel_radius_to_the_nuclei_A": 1.66, "cell_moment_muB": {"r²SCAN+rVV10": 0.0, "HSE06+rVV10": 0.0, "rev-vdW-DF2": 0.0, "RPBE": 0.0}, "highest_filled_and_lowest_empty_level_from_the_upper_vacuum_eV": {"r²SCAN+rVV10": [-5.89, -4.6], "HSE06+rVV10": [-6.15, -4.44]}, "about": "This is the lowest form that was found from starts near the plain cut. One whose atoms have hopped to other sites could be lower.", "largest_move_as_the_opening_relaxed_A": 0.27}, "free_atom_moment_muB": {"r²SCAN+rVV10": 4.0, "HSE06+rVV10": 4.0, "rev-vdW-DF2": 4.0, "RPBE": 4.0}, "outcome": "In r²SCAN+rVV10 the cell's moment is 2 μB at the upper landing and 0 at the top, so the barrier assumes that the spin changes freely on the way.", "energies": {"barrier_from_above_eV": {"r²SCAN+rVV10": 3.65, "HSE06+rVV10": 3.67, "rev-vdW-DF2": 3.25, "RPBE": 3.69}, "barrier_from_below_eV": {"r²SCAN+rVV10": 1.26, "HSE06+rVV10": 1.23, "rev-vdW-DF2": 1.04, "RPBE": 1.57}, "binding_energy_eV": {"r²SCAN+rVV10": 5.11, "HSE06+rVV10": 4.85, "rev-vdW-DF2": 5.29, "RPBE": 4.25}, "top_over_the_free_atom_eV": {"r²SCAN+rVV10": -1.47, "HSE06+rVV10": -1.18, "rev-vdW-DF2": -2.03, "RPBE": -0.56}, "deepest_minimum_over_the_solid_metal_eV": {"r²SCAN+rVV10": 1.56}, "top_over_the_solid_metal_eV": {"r²SCAN+rVV10": 5.2}, "deepest_minimum_over_an_adatom_on_the_perfect_sheet_eV": {"r²SCAN+rVV10": -2.59, "HSE06+rVV10": -2.62, "rev-vdW-DF2": -2.41, "RPBE": -2.32}, "top_over_an_adatom_on_the_perfect_sheet_eV": {"r²SCAN+rVV10": 1.06, "HSE06+rVV10": 1.04, "rev-vdW-DF2": 0.84, "RPBE": 1.37}}, "agreement": {"barrier_from_above": "The 4 functionals span 0.44 eV (12% of r²SCAN+rVV10's value), and agree on the sign.", "binding_energy": "The 4 functionals span 1.04 eV (20% of r²SCAN+rVV10's value), and agree on the sign.", "top_over_the_free_atom": "The 4 functionals span 1.47 eV (100% of r²SCAN+rVV10's value), and agree on the sign."}, "rates": {"about": "log₁₀ of the passages a second of an atom at the upper landing, by Arrhenius's law with an assumed, and not calculated, attempt frequency of 10¹³ per second. It leaves out getting away on the far side, and the atom's leaving by easier ways.", "at_100_C": {"r²SCAN+rVV10": -36.3, "HSE06+rVV10": -36.6, "rev-vdW-DF2": -30.9, "RPBE": -36.8, "spread_in_decades": 5.9}, "at_400_C": {"r²SCAN+rVV10": -14.3, "HSE06+rVV10": -14.5, "rev-vdW-DF2": -11.3, "RPBE": -14.6, "spread_in_decades": 3.3}}, "landing_from_above": {"height_A": 1.92, "nearest_neighbours_A": {"W": [2.51, 2.63, 2.78]}, "guest_hirshfeld_moment_muB": 1.79, "guest_bader_charge_e": 0.05, "largest_move_of_a_sheet_atom_A": 0.08, "cell_moment_muB": {"r²SCAN+rVV10": 2.0, "HSE06+rVV10": 2.0, "rev-vdW-DF2": 2.0, "RPBE": 2.0}, "highest_filled_and_lowest_empty_level_from_the_upper_vacuum_eV": {"r²SCAN+rVV10": [-5.29, -4.41], "HSE06+rVV10": [-5.62, -4.13]}}, "landing_from_below": {"height_A": -2.75, "nearest_neighbours_A": {"S": [2.25, 2.26, 2.3], "W": [2.71]}, "guest_hirshfeld_moment_muB": 1.41, "guest_bader_charge_e": 0.41, "largest_move_of_a_sheet_atom_A": 0.17, "cell_moment_muB": {"r²SCAN+rVV10": 2.0, "HSE06+rVV10": 2.0, "rev-vdW-DF2": 2.0, "RPBE": 2.0}, "highest_filled_and_lowest_empty_level_from_the_upper_vacuum_eV": {"r²SCAN+rVV10": [-5.38, -4.92], "HSE06+rVV10": [-5.55, -4.67]}}, "top_of_the_path": {"height_A": 0.47, "nearest_neighbours_A": {"S": [2.33, 2.49, 2.51, 2.66], "W": [2.38, 2.42, 2.66, 2.99]}, "guest_hirshfeld_moment_muB": 0.0, "guest_bader_charge_e": -0.07, "sheet_bonds_opened": ["S–W from 2.37 to 3.53 Å"], "sheet_bonds_made": ["S–W from 3.99 to 2.66 Å"], "largest_move_of_a_sheet_atom_A": 1.29, "cell_moment_muB": {"r²SCAN+rVV10": 0.0, "HSE06+rVV10": 0.0, "rev-vdW-DF2": 0.0, "RPBE": 0.0}, "highest_filled_and_lowest_empty_level_from_the_upper_vacuum_eV": {"r²SCAN+rVV10": [-5.41, -4.87], "HSE06+rVV10": [-5.7, -4.74]}, "energy_of_bending_the_sheet_alone_eV": 4.91}, "path": {"about": "From above to below, in r²SCAN+rVV10, without the finer mesh. Energies count from the landing from above, and the images' include the smearing's entropy.", "steps": [{"minimum_eV": 0.0, "height_A": 1.92, "nearest_neighbours_A": {"W": [2.51, 2.63, 2.78]}}, {"hop": "climbed", "top_eV": 3.57, "images_height_A": [1.92, 1.74, 1.19, 0.9, 0.47, 0.13, 0.03, -0.53, -0.54], "images_eV": [0.0, 0.42, 1.83, 3.0, 3.57, 3.25, 2.91, 2.73, 2.64], "images_cell_moment_muB": [2.0, 2.0, 0.0, 0.0, 0.0, 0.0, 0.0, 0.0, 0.0]}, {"minimum_eV": 2.64, "height_A": -0.54, "nearest_neighbours_A": {"S": [2.26, 2.29, 2.52, 2.52], "W": [2.34, 2.58, 2.75, 3.02]}}, {"hop": "climbed", "top_eV": 3.49, "images_height_A": [-0.54, -0.85, -1.02, -1.11, -1.44, -1.94, -2.69], "images_eV": [2.64, 2.69, 2.71, 2.5, 2.77, 3.49, 2.46], "images_cell_moment_muB": [0.0, 0.0, 0.0, 0.0, 0.0, 2.0, 2.0], "its_dips_relaxed": [{"minimum_eV": 2.5, "height_A": -1.11, "nearest_neighbours_A": {"W": [2.2, 2.74, 2.84], "S": [2.22, 2.22, 2.57]}}]}, {"minimum_eV": 2.46, "height_A": -2.69, "nearest_neighbours_A": {"S": [2.23, 2.29, 2.29], "W": [2.62]}}, {"hop": "climbed", "top_eV": 3.43, "images_height_A": [-2.69, -3.05, -3.27, -3.19, -2.63], "images_eV": [2.46, 2.88, 3.33, 3.43, 3.33], "images_cell_moment_muB": [2.0, 2.0, 2.0, 2.0, 2.0]}, {"minimum_eV": 3.33, "height_A": -2.63, "nearest_neighbours_A": {"S": [2.23, 2.23, 2.26], "W": [3.12, 3.12, 3.12]}}, {"hop": "climbed", "top_eV": 3.36, "images_height_A": [-2.63, -2.75, -2.98, -2.91, -2.75], "images_eV": [3.33, 3.36, 3.16, 2.67, 2.38], "images_cell_moment_muB": [2.0, 2.0, 2.0, 2.0, 2.0]}, {"minimum_eV": 2.38, "height_A": -2.75, "nearest_neighbours_A": {"S": [2.25, 2.26, 2.3], "W": [2.71]}}], "crosses_this_far_from_the_axis_A": 1.8, "higher_paths_tops_eV": [4.15, 4.54]}, "structures": {"about": "Cartesian positions in Å, from r²SCAN+rVV10, of the guest and of 24 of the sheet's atoms about its way.", "cell": [[14.265, 8.236, 0.0], [-14.265, 8.236, 0.0], [0.0, 0.0, 17.0]], "empty": ["W 3.93 -3.19 -0.03", "W 2.26 -0.50 -0.12", "S 3.82 -1.36 1.51", "S 3.96 -1.36 -1.60", "S -3.84 1.38 1.53", "S -3.96 1.39 -1.59", "W -0.72 -0.42 -0.20", "S 0.77 -1.39 -1.75", "W -2.30 2.25 -0.09", "S -0.82 1.36 -1.75", "W 0.70 2.21 -0.12", "S 2.15 1.24 1.50", "S 2.37 1.37 -1.62", "S 0.73 3.99 1.51", "W -2.32 -3.15 -0.02", "S -0.73 -4.01 1.53", "S -0.77 -4.12 -1.59", "W 0.80 -3.12 -0.10", "S 2.33 -4.03 1.52", "S 2.36 -4.13 -1.60", "S -3.90 -4.07 1.58", "W -3.89 -0.43 -0.02", "S -2.17 -1.25 1.49", "S -2.35 -1.36 -1.65"], "landing_from_above": ["Ru 0.59 -1.05 1.75", "W 3.95 -3.20 -0.02", "W 2.31 -0.48 -0.16", "S 3.84 -1.37 1.50", "S 3.99 -1.39 -1.62", "S -3.82 1.39 1.52", "S -3.97 1.38 -1.60", "W -0.75 -0.38 -0.26", "S 0.78 -1.39 -1.76", "W -2.30 2.27 -0.13", "S -0.81 1.41 -1.81", "W 0.68 2.23 -0.13", "S 2.11 1.23 1.51", "S 2.37 1.41 -1.64", "S 0.72 4.00 1.51", "W -2.34 -3.17 -0.02", "S -0.74 -4.02 1.54", "S -0.79 -4.13 -1.59", "W 0.79 -3.13 -0.08", "S 2.34 -4.04 1.53", "S 2.38 -4.13 -1.58", "S -3.91 -4.08 1.59", "W -3.89 -0.43 -0.02", "S -2.14 -1.27 1.49", "S -2.41 -1.38 -1.67"], "landing_from_below": ["Ru 2.46 -0.42 -2.90", "W 3.92 -3.22 -0.05", "W 2.26 -0.49 -0.20", "S 3.79 -1.35 1.45", "S 4.08 -1.43 -1.69", "S -3.83 1.38 1.55", "S -3.96 1.39 -1.58", "W -0.73 -0.41 -0.21", "S 0.69 -1.42 -1.82", "W -2.30 2.25 -0.09", "S -0.83 1.37 -1.76", "W 0.69 2.23 -0.16", "S 2.15 1.23 1.44", "S 2.36 1.46 -1.67", "S 0.73 3.99 1.50", "W -2.31 -3.15 -0.01", "S -0.72 -4.01 1.53", "S -0.78 -4.14 -1.58", "W 0.81 -3.13 -0.11", "S 2.33 -4.03 1.52", "S 2.36 -4.15 -1.61", "S -3.89 -4.07 1.59", "W -3.89 -0.43 -0.01", "S -2.16 -1.25 1.49", "S -2.37 -1.36 -1.64"], "top_of_the_path": ["Ru -0.31 -1.72 0.59", "W 4.02 -3.27 -0.06", "W 2.35 -0.54 -0.06", "S 3.88 -1.45 1.53", "S 3.97 -1.39 -1.59", "S -3.67 1.41 1.53", "S -4.02 1.35 -1.62", "W -1.43 0.42 0.48", "S 0.79 -1.54 -1.46", "W -2.43 2.60 -0.25", "S -0.91 1.44 -1.62", "W 0.65 2.29 -0.09", "S 2.16 1.25 1.51", "S 2.30 1.32 -1.57", "S 0.68 4.07 1.50", "W -2.44 -3.25 0.11", "S -0.62 -4.00 1.55", "S -0.80 -4.15 -1.58", "W 1.11 -3.47 -0.19", "S 2.51 -4.23 1.52", "S 2.61 -4.31 -1.77", "S -3.99 -4.16 1.65", "W -4.03 -0.49 0.06", "S -2.44 -1.40 1.88", "S -2.23 -1.26 -1.21"]}, "run_times": ["relaxation with r²SCAN+rVV10 in our DFT code (3 atoms): 5 s on 8 vCPUs (AMD EPYC).", "starting structures, relaxed by the learned potential PET-MAD-S 1.6 (79 atoms): 59 s on 4 vCPUs (AMD EPYC).", "r²SCAN+rVV10 relaxations in our DFT code, with searches for lower electronic states, 36 runs (79 to 80 atoms): 67 to 747 s each on 16 vCPUs (AMD EPYC).", "a search for resting places and paths, by the learned potential PET-MAD-S 1.6 (80 atoms): 1,714 s on 8 vCPUs (Intel Xeon).", "r²SCAN+rVV10 climbing elastic band in our DFT code, with a search for lower electronic states at its top, 12 runs (80 atoms): 537 to 3,614 s each on 16 vCPUs (AMD EPYC, Intel Xeon).", "single points in our DFT code, with searches for lower electronic states, by r²SCAN+rVV10, rev-vdW-DF2, RPBE, 5 runs (1 to 80 atoms): 30 to 735 s each on 16 vCPUs (AMD EPYC).", "HSE06+rVV10 single point in our DFT code, started from r²SCAN+rVV10's, with searches for lower electronic states, 5 runs (1 to 80 atoms): 26 to 102 s each on one H200.", "single points in our DFT code, with searches for lower electronic states, by r²SCAN+rVV10 (79 atoms): 234 s on 16 vCPUs (AMD EPYC).", "r²SCAN+rVV10 relaxation of the solid metal in our DFT code (2 atoms): 10 s on 8 vCPUs (AMD EPYC)."]}